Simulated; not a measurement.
{"formula": "Er10Mn13C18", "space_group": "I-43m", "property": "electric field gradients and quadrupole couplings", "method": {"name": "r²SCAN", "program": "our DFT code", "known_error": "In our tests on 74 crystals, none a known magnet or with a U, 83 quadrupole couplings lay typically 10% from the measured ones, but small ones can be far off, and in four salts with nearly degenerate d orbitals Fe's Mössbauer splittings were mostly 1.6 to 3 times too large."}, "notes": ["The gradients are for atoms at rest. Vzz is the tensor's principal value of largest size. A coupling is the size of eQVzz/h, for the isotope's tabulated quadrupole moment Q (Stone, IAEA, INDC(NDS)-0833, 2021). A site's number counts its element's sites in the structure's order.", "In our tests on five metals of lanthanides with 4f in the core, each relaxed in both codes, our DFT code's and VASP's gradients at atoms other than the lanthanide and Pt differed by up to a quarter, and small ones and their asymmetries by more.", "Any hyperfine field from the 4f moments of Er is left out.", "The remaining notes are on the crystal's structure and ground state.", "Er is calculated as trivalent, with its 4f electrons held in the core, so their moment and levels are left out. Its PAW file is pslibrary's, regenerated with an added f projector that was set by agreement with VASP.", "r²SCAN can give a metal moments that are too large, or that the real one lacks, and can choose the wrong order."], "caution": "Some of these results are doubtful; see the notes after them.", "values": {"sites": {"Er1": {"Vzz_1e21_V_per_m2": null}, "Er2": {"Vzz_1e21_V_per_m2": null}, "Mn1": {"Vzz_1e21_V_per_m2": -0.8, "asymmetry": 0.0, "Vzz_axis": "at 81° to its shortest bond (to Mn)", "isotope": "55Mn", "quadrupole_coupling_size_MHz": 6.38, "highest_NQR_line_MHz": 1.91}, "Mn2": {"Vzz_1e21_V_per_m2": 5.71, "asymmetry": 0.19, "isotope": "55Mn", "quadrupole_coupling_size_MHz": 45.6, "highest_NQR_line_MHz": 13.6}, "C1": {"Vzz_1e21_V_per_m2": -2.07, "asymmetry": 0.81}, "C2": {"Vzz_1e21_V_per_m2": 1.39, "asymmetry": 0.3}}}, "structure": {"cell": {"a": 10.07}, "sites": [["Er", "8c", 0.2053, 0.2053, 0.2053], ["Er", "12d", 0.25, 0.5, 0], ["Mn", "2a", 0, 0, 0], ["Mn", "24g", 0.0786, 0.0786, 0.7368], ["C", "12e", 0.4312, 0, 0], ["C", "24g", 0.2412, 0.2412, 0.4616]], "relaxed_in": "r²SCAN", "starting_structure": "a calculated one from the Materials Project"}, "ground_state": {"method": "r²SCAN", "program": "our DFT code", "energy_above_hull_meV_per_atom": 0, "magnetic_order_without_4f_moments": "ferrimagnetic", "kind_of_order_is_decided_in_this_method": false}, "notes_on_the_results": {"notes": ["In 10²¹ V/m², Vzz comes out as −3.16 (asymmetry 0.49) at Er1 and +13.2 (asymmetry 0.06) at Er2. That isn't given as a value, since the 4f electrons are frozen as a round shell, which leaves out their own gradient.", "By Löwdin's projections, Mn1's d orbitals hold 5.44 electrons, and dxy + dx²−y² − (dxz + dyz)/2 − dz² is −0.02, with z along the axis of Vzz; Mn2's d orbitals hold 5.75 electrons, and dxy + dx²−y² − (dxz + dyz)/2 − dz² is −0.03, with z along the axis of Vzz. These counts move charge from anions to cations, so they compare only between sites with like neighbours, and to about 0.03 electron. A positive imbalance makes Vzz more positive, but uneven p orbitals, which aren't counted, often outweigh it.", "The structure's symmetry would allow no gradient at Mn1, but the magnetic order, or a distortion too slight to be shown, breaks that symmetry.", "At C1 and C2, a coarser mesh of k-points may change the gradient by up to a quarter, or by 0.04 × 10²¹ V/m² where it is small.", "The gradients are those of the magnetic state, whose order, uneven filling of the orbitals or slight distortion can give a site a gradient or an asymmetry that the structure's symmetry forbids. Where it makes a site's atoms differ, the largest is given. Vzz runs from +4.24 to +5.71 at Mn2, from −3.16 to −2.64 at Er1, from +10.9 to +13.2 at Er2, from −2.07 to −1.83 at C1 and from +0.98 to +1.39 at C2. An NQR line leaves out the hyperfine field of that order, which would split it.", "Where the asymmetry is near 1, Vzz's sign and axis say little.", "The remaining notes are on the crystal's structure and ground state.", "The magnetic order is undecided, since the lowest states are too close to rank with confidence.", "A non-collinear magnetic order, of which none was calculated, is likely to be lower.", "In its magnetic order, a distortion shifts atoms by up to 0.07 Å, which is averaged out in the structure that is given."]}, "run_times": {"this_property": ["Our DFT code, r²SCAN single point with electric field gradients, 2 runs (41 atoms, spin-polarised): 6.3 min (5×5×5 k-mesh) and 19 min (6×6×6 k-mesh) on 16 vCPUs (AMD EPYC).", "Our DFT code, r²SCAN single point (41 atoms, 6×6×6 k-mesh, spin-polarised): 28 min on 16 vCPUs (AMD EPYC).", "Together these used 14 vCPU-hours."]}}